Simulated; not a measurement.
{"formula": "K3MoCl6", "space_group": "P2_1/c", "property": "dielectric response", "method": {"name": "r²SCAN+U+rVV10 (U = 2.7 eV on Mo) finite displacements for the vibrations and the Born charges, by forces and Berry phases, and HSE06 perturbation theory for the electronic permittivity, at 0 K, in its magnetic order", "program": "dft", "known_error": "In our tests of this method on magnetic insulators in which HSE06 gave a value, most of them with a U, the electronic permittivity was typically 5% from the measured one (12 crystals, whose mean errors reached 10%), and the static one typically 7% (15, many measured at room temperature, whose mean errors reached 21%), but no tested crystal had a moment on a 4d or 5d metal."}, "notes": ["The indices and the reflectance, at normal incidence, hold well below the gap and above the vibrations, and the polarisability is by Clausius and Mossotti's relation. A single permittivity is a mean over directions, and the single index and the reflectance follow from the mean electronic permittivity. The principal indices are listed lowest first, and the birefringence is their spread.", "Tensors have x along a and y in the plane of a and b, and a Born tensor is that of the atom at its site's listed position, with a row for each direction of the field. An element's sites are numbered in the structure's order.", "The listed frequencies are harmonic, at Γ and transverse, with each degenerate set given once. Stability away from Γ wasn't calculated.", "The remaining notes are on the crystal's structure and ground state.", "r²SCAN+U+rVV10 can choose the wrong magnetic order, or give one to a crystal that really has none."], "caution": "Some of these results are doubtful; see the notes after them.", "structure": {"cell": {"a": 12.629, "b": 7.528, "c": 11.953, "beta": 108.36}, "sites": [["K", "4e", 0.0947, 0.0549, 0.355], ["K", "4e", 0.317, 0.5681, 0.2644], ["K", "4e", 0.3181, 0.0706, 0.1143], ["Mo", "2a", 0, 0, 0], ["Mo", "2d", 0.5, 0, 0.5], ["Cl", "4e", 0.0947, 0.2244, 0.5999], ["Cl", "4e", 0.1215, 0.0022, 0.8752], ["Cl", "4e", 0.1317, 0.6818, 0.6524], ["Cl", "4e", 0.3473, 0.7021, 0.0057], ["Cl", "4e", 0.3507, 0.2094, 0.3931], ["Cl", "4e", 0.5004, 0.1357, 0.6895]], "relaxed_in": "r²SCAN+U+rVV10 (U = 2.7 eV on Mo)", "starting_structure": "a calculated one from the Materials Project"}, "values": {"static_permittivity": 6.39, "electronic_permittivity": 2.77, "ionic_permittivity": 3.62, "refractive_index": 1.66, "principal_refractive_indices": [1.655, 1.666, 1.672], "birefringence": 0.018, "reflectance_below_the_gap": 0.062, "electronic_polarisability_Å3_per_formula_unit": 23.9, "static_permittivity_tensor": [[5.93, 0, 0.11], [0, 7.06, 0], [0.11, 0, 6.17]], "electronic_permittivity_tensor": [[2.8, 0, 0], [0, 2.74, 0], [0, 0, 2.77]], "born_charges_e": [{"site": "K1", "mean": 1.2, "tensor": [[1.16, -0.04, -0.02], [-0.01, 1.21, 0.11], [-0.03, 0.1, 1.24]]}, {"site": "K2", "mean": 1.27, "tensor": [[1.31, -0.02, -0.05], [0.03, 1.3, 0.03], [-0.07, -0.02, 1.19]]}, {"site": "K3", "mean": 1.17, "tensor": [[1.23, 0.06, 0.08], [0.11, 1.13, 0.01], [0.11, -0.03, 1.16]]}, {"site": "Mo1", "mean": 2.57, "tensor": [[2.57, 0.03, -0.1], [0.07, 2.46, -0.1], [-0.04, -0.04, 2.67]]}, {"site": "Mo2", "mean": 2.68, "tensor": [[2.84, 0.01, 0.09], [0.01, 2.55, 0.01], [0.05, -0.03, 2.64]]}, {"site": "Cl1", "mean": -1.04, "tensor": [[-0.82, 0.25, -0.12], [0.26, -1.38, 0.34], [-0.15, 0.39, -0.9]]}, {"site": "Cl2", "mean": -1.07, "tensor": [[-1.49, -0.01, 0.47], [-0.03, -0.64, 0.01], [0.5, -0.03, -1.07]]}, {"site": "Cl3", "mean": -1.04, "tensor": [[-0.95, -0.25, -0.34], [-0.3, -1.01, -0.42], [-0.38, -0.44, -1.16]]}, {"site": "Cl4", "mean": -1.06, "tensor": [[-1.3, 0.58, 0.08], [0.53, -1.13, -0.04], [0.06, -0.04, -0.73]]}, {"site": "Cl5", "mean": -1.06, "tensor": [[-1.05, 0.46, -0.31], [0.41, -1.12, 0.33], [-0.27, 0.34, -1.0]]}, {"site": "Cl6", "mean": -1.01, "tensor": [[-0.78, 0.11, 0.22], [0.12, -0.86, -0.33], [0.22, -0.32, -1.39]]}], "infrared_active_frequencies_cm-1": [40, 44, 48, 54, 58, 61, 62, 65, 73, 73, 78, 79, 81, 85, 88, 95, 95, 100, 105, 109, 109, 112, 117, 118, 120, 121, 122, 125, 125, 131, 133, 136, 136, 142, 142, 144, 145, 149, 154, 155, 158, 160, 166, 167, 168, 172, 176, 183, 184, 187, 191, 268, 269, 281, 285, 291, 292, 295, 299, 307, 308, 326, 327], "permittivity_that_each_adds": [0.28, 0.02, 0.26, 0.06, 0.12, 0.17, 0.13, 0.23, 0.0, 0.09, 0.0, 0.11, 0.07, 0.12, 0.0, 0.01, 0.05, 0.06, 0.18, 0.01, 0.07, 0.16, 0.03, 0.11, 0.0, 0.07, 0.0, 0.03, 0.11, 0.01, 0.01, 0.11, 0.0, 0.01, 0.0, 0.01, 0.01, 0.01, 0.01, 0.01, 0.01, 0.04, 0.06, 0.02, 0.07, 0.05, 0.02, 0.02, 0.0, 0.05, 0.0, 0.03, 0.04, 0.07, 0.08, 0.05, 0.02, 0.12, 0.02, 0.06, 0.0, 0.0, 0.01], "other_optical_frequencies_cm-1": [43, 44, 46, 49, 58, 59, 63, 64, 65, 71, 78, 79, 83, 85, 88, 90, 93, 101, 106, 107, 111, 115, 116, 122, 124, 127, 128, 131, 137, 138, 143, 148, 148, 153, 157, 158, 164, 166, 169, 172, 181, 181, 239, 242, 251, 255, 256, 258, 269, 279, 291, 292, 303, 307], "highest_polar_longitudinal_frequency_cm-1": 332}, "measured": ["Measured: refractive index 1.698 (least principal value, N'p).", "Measured: refractive index 1.702 (greatest principal value, N'g)."], "ground_state": {"method": "r²SCAN+U+rVV10", "program": "dft", "energy_above_hull_meV_per_atom": 0, "magnetic_order": "antiferromagnetic"}, "notes_on_the_results": {"notes": ["Those differ slightly, which adds to the error of any difference between the runs, and can by itself fail a check.", "Perturbation theory here doesn't take r²SCAN with spin, so the electronic permittivity is HSE06's, on the same structure. The field's k-mesh was a little too coarse. So HSE06's response is corrected by half of the change that PBEsol+U shows from that mesh to a converged one, since HSE06's electronic permittivity changed by about that share in our tests. Uncorrected, the mean electronic permittivity is 2.75.", "Of the 3.62 that the ions add to the mean permittivity, 0.28 comes from the vibration at 40 cm⁻¹ (kinetic energy 52% Cl, 25% Mo and 23% K). The polar vibrations' mean frequency, weighted by what each adds and taken over inverse squares, is 74 cm⁻¹.", "The lowest optical vibration's kinetic energy is 52% Cl, 25% Mo and 23% K, and the highest one's 61% Cl and 38% Mo.", "The structure's symmetry forbids piezoelectricity.", "For comparison, the crystal was relaxed again and calculated wholly in PBEsol, with a U of 4.38 eV on Mo, without dispersion forces. Its volume there is 1.3% larger. Its gap on the k-mesh is then 3.62 eV. That gives a mean electronic permittivity of 2.89 and a static one of 7.19, with the lowest vibration at 36 cm⁻¹. That relaxation, and any run in PBEsol with phonons or Berry phases, count in this record's times, but not in its values.", "The remaining notes are on the crystal's structure and ground state.", "Only estimates put some other structures of this formula higher, so one may still be lower. They rest partly on a stored DFT result in the DFT code's r²SCAN+U, shifted by a fit to the scale of the DFT code's r²SCAN+U+rVV10, and partly on a structure that a learned potential relaxed, and DFT didn't.", "The spins lie 7.1 Å or more apart and hardly couple, so they would be paramagnetic at all but the lowest temperatures.", "The gap in r²SCAN+U+rVV10 may be too narrow, but a U on Mo or W can also open a gap in a crystal that is really a metal."]}, "run_times": {"this_property": ["r²SCAN+U+rVV10 finite-difference Γ-point phonons with their ground state (40 atoms, 12 k-points, spin-polarised): 49 min on 16 vCPUs (Intel Xeon).", "r²SCAN+U+rVV10 single point with Berry-phase polarisation, 61 runs (40 atoms, 12 k-points, spin-polarised): 32 to 79 s each on 16 vCPUs (Intel Xeon), summing to 49 min.", "HSE06 single point (40 atoms, 2 k-points, spin-polarised): 48 s on 16 vCPUs (Intel Xeon).", "HSE06 DFPT permittivity and Born charges with their ground state (40 atoms, 2 k-points, spin-polarised): 30 min on 32 vCPUs (Intel Xeon).", "PBEsol+U single point, 3 runs (40 atoms, spin-polarised): from 46 s (12 k-points) to 55 s (36 k-points) on 16 vCPUs (Intel Xeon), summing to 2.5 min.", "PBEsol+U single point with band energies, 4 runs (40 atoms, 36 k-points, spin-polarised): from 1.9 min (bands at 29 k-points) to 2.5 min (bands at 78 k-points) on 16 vCPUs (Intel Xeon), summing to 8.7 min.", "PBEsol+U DFPT permittivity and Born charges with their ground state (40 atoms, 2 k-points, spin-polarised): 5.0 min on 16 vCPUs (Intel Xeon).", "PBEsol+U DFPT permittivity and Born charges with their ground state (40 atoms, 12 k-points, further k-points of its own for the field's response, spin-polarised): 4.5 min on 16 vCPUs (Intel Xeon).", "PBEsol+U relaxation (40 atoms, 12 k-points, spin-polarised, 5 steps): 43 s on 16 vCPUs (Intel Xeon).", "PBEsol+U DFPT Γ-point phonons, permittivity and Born charges with their ground state (40 atoms, 12 k-points, further k-points of its own for the field's response, spin-polarised): 12 min on 16 vCPUs (Intel Xeon).", "Together these used 52 vCPU-hours."]}}